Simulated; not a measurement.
{"formula": "Ba3CeTh2As6", "space_group": "C2/m", "property": "electric field gradients and quadrupole couplings", "method": {"name": "r²SCAN+rVV10", "program": "dft", "known_error": "In our tests on 74 crystals, 83 quadrupole couplings of various elements lay typically 10% from the measured ones, and within 25% four times in five, though small ones can be far off."}, "notes": ["The gradients are for atoms at rest. Vzz is the tensor's principal value of largest size. A coupling is the size of eQVzz/h, for the isotope's tabulated quadrupole moment Q (Stone, IAEA, INDC(NDS)-0833, 2021). A site's number counts its element's sites in the structure's order.", "Spin–orbit coupling is left out, which can move the gradients at and beside Ce and Th. In our tests it moved some heavy elements' by next to nothing, and Bi's in Bi₂Se₃ by over half.", "We haven't compared a gradient at Th with measurement, so the known error doesn't cover it.", "The remaining notes are on the crystal's structure and ground state.", "r²SCAN leaves the 4f electron of trivalent Ce at the Fermi level, which can make an insulator a metal. A partly filled 4f shell has several states in r²SCAN, and a calculation can end in one that is up to 0.1 eV per atom above the lowest."], "caution": "The crystal's structure or ground state is in some doubt; see the notes after the results.", "values": {"sites": {"Ba1": {"Vzz_1e21_V_per_m2": -6.1, "asymmetry": 0.09, "isotope": "137Ba", "quadrupole_coupling_size_MHz": 34.8, "highest_NQR_line_MHz": 17.4}, "Ba2": {"Vzz_1e21_V_per_m2": -6.03, "asymmetry": 0.03, "isotope": "137Ba", "quadrupole_coupling_size_MHz": 34.4, "highest_NQR_line_MHz": 17.2}, "Ce": {"Vzz_1e21_V_per_m2": null}, "Th": {"Vzz_1e21_V_per_m2": 8.2, "asymmetry": 0.01, "isotope": "229Th", "quadrupole_coupling_size_MHz": 617, "highest_NQR_line_MHz": 185}, "As1": {"Vzz_1e21_V_per_m2": 1.99, "asymmetry": 0.07, "Vzz_axis": "at 25° to its shortest bond (to Ce)", "isotope": "75As", "quadrupole_coupling_size_MHz": 14.9, "highest_NQR_line_MHz": 7.47}, "As2": {"Vzz_1e21_V_per_m2": 1.99, "asymmetry": 0.08, "Vzz_axis": "at 26° to its shortest bond (to Ce)", "isotope": "75As", "quadrupole_coupling_size_MHz": 15.0, "highest_NQR_line_MHz": 7.49}}}, "structure": {"cell": {"a": 7.617, "b": 13.196, "c": 7.903, "beta": 108.75}, "sites": [["Ba", "2a", 0, 0, 0], ["Ba", "4g", 0, 0.333, 0], ["Ce", "2d", 0, 0.5, 0.5], ["Th", "4h", 0, 0.1666, 0.5], ["As", "4i", 0.2407, 0, 0.7117], ["As", "8j", 0.2354, 0.335, 0.7113]], "relaxed_in": "r²SCAN+rVV10", "starting_structure": "a calculated one from the Alexandria database"}, "ground_state": {"method": "r²SCAN+rVV10", "program": "dft", "energy_above_hull_meV_per_atom": 10, "magnetic_order": "none"}, "notes_on_the_results": {"notes": ["In 10²¹ V/m², Vzz comes out as +4.22 (asymmetry 0.02) at Ce. That isn't given as a value, since the f shell may be partly filled, and this calculation can't be relied on for which of its orbitals are filled.", "By Löwdin's projections, As1's p orbital along the axis of Vzz holds 1.29 electrons, and the two across it 1.32 each on average; As2's p orbital along the axis of Vzz holds 1.29 electrons, and the two across it 1.32 each on average. These counts move charge from anions to cations, so they compare only between sites with like neighbours, and to about 0.03 electron. In our tests an imbalance of under 0.2 electron followed the gradient poorly.", "The remaining notes are on the crystal's structure and ground state.", "At its size, the gap in r²SCAN+rVV10 is typically 20 to 40% too narrow, by our tests, and can be under half the real one.", "Its Ce comes out tetravalent, with no moment, which is doubtful in a compound without N, O, F or Cl: in our tests Ce was trivalent in all 30 such compounds that had a gap and a measured structure, though most of their formulas ask for that. So the real crystal, if it exists, may have moments on Ce, and then a narrower gap or none, whatever the method's usual error."]}, "run_times": {"this_property": ["r²SCAN+rVV10 single point with electric field gradients (12 atoms, 108 k-points): 45 s on 16 vCPUs (Intel Xeon).", "r²SCAN+rVV10 single point (12 atoms, 108 k-points): 40 s on 16 vCPUs (Intel Xeon).", "Together these used 23 vCPU-minutes."]}}